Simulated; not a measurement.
{"series": "Guests making the same hops into vacancies of amorphous Ta₅₀N₃₂O₁₈, in which only the guest changes", "guest": "Ir", "host": "amorphous Ta₅₀N₃₂O₁₈", "what": "One Ir atom on a site of Ta, hopping into a vacancy of that site's element beside it. A real glass needn't diffuse by vacancies, which can close up, above all when it's warm.", "method": "Plane-wave PAW DFT in our DFT code, in neutral cells at the host's own lattice, with a Gaussian smearing of 0.1 eV and no vibrational terms. r²SCAN relaxed the atoms to about 0.025 eV/Å, and ran climbing-image elastic bands to 0.06, at the one k-point (¼, ¼, ¼) and without the program's default test that a top has only one unstable direction. Its energies are single points with a search for lower electronic states, on a shifted 2×2×2 mesh, with a smooth cutoff centred on 570 eV, and are extrapolated to no smearing. PBEsol and RPBE have the same structures, scaled to the host's volume in that functional, with no relaxation or search of their own, so a very low barrier can come out negative. They start from r²SCAN's state, or for a foreign guest from V to Ni afresh, with a moment on it.", "search": "The learned potential PET-MAD-S 1.6 tried 24 random vacancies, each with up to three of its nearest like atoms. 22 stayed open at both ends of a hop with a barrier, and each took its easiest such hop. r²SCAN ran 12 of them for the host's own atom, and these are among those that it confirmed. So they aren't a fair sample of all its sites, and probably favour that atom over a guest. A guest starts from that atom's band. The potential also relaxed three bowed paths for it, and r²SCAN ran the lowest that went another way, if that was about as low. Other neighbours' hops, and the vacancy's way back round the guest, weren't tried.", "definitions": "The substitution energy is that of exchanging a host atom for the guest, with both elements as reservoirs. It and the binding count from any lower state to which the host relaxed once its atom was put back (host_settled_by_eV). A vacancy's formation energy is against its own element too. The binding is positive where the guest makes the vacancy cheaper to form. The barrier is the path's top over its start. The activation over the host's own atom is the guest's barrier, less that atom's on the same hop and less the binding. An element's reference is its crystal, relaxed in each functional: face-centred cubic Ir; body-centred cubic Ta. A rate is (kT/h) exp(−barrier/kT), with that prefactor assumed, for a guest that is already at the start. It ignores the hop back, and so is no rate of diffusion. Neighbours lie within 0.45 Å of the sum of the two covalent radii. Charges and volumes are Bader's, and are null where the program warned of unstable basins at or beside the guest, and for Be, whose charges proved erratic. Moments are Hirshfeld's, and in a host that is otherwise no magnet a small one on the cell alone may be an artefact. atoms_near lists those within 3.6 Å of the guest, by their x, y and z from it in Å. band is at the one k-point, and gives each image's distance of the guest from its start in Å, and its energy in eV. Of the other bands, an unfinished one was usually stopped as too high, so its top is no saddle, and one to no well ends under 0.05 eV below its top. band's_warnings are the program's own codes. estimated_change_at_a_relaxed_volume_eV comes from the pressures and the bulk modulus, and isn't included in any value.", "lab_check": "This sort of host hasn't been checked. In metallic glasses, changes between guests in the main method's mean activation over the host's own atom missed those in measured activation energies of diffusion by 105% of their size.", "known_errors": "Sites differ, and one guest's barriers in one host scatter by a median 60% of their mean. A missed path leaves a barrier too high. Twice as many bowed paths from another seed moved 48 barriers by a mean of 0.000 eV (0.0% of their mean size). Going from the one k-point to the mesh moved 1309 barriers of voids and vacancies by a mean of 0.05 eV (5% of their mean size), and a 3×3×3 mesh then moved 16 voids' barriers by a mean of 0.02 eV (1% of their mean size). VASP's r²SCAN, on the same structures, differed from 23 barriers by a mean of 0.005 eV (0.5% of their mean size). The test of a top's order left 13 voids' barriers unchanged, 12 of them in metallic glasses. Three more, in trial cells of nitrides, gave no comparison, as the repeat found a lower start. No larger cell was tried.", "the_host": {"cells": "3 periodic cells with no surface, chosen from four or five for a low energy and no strong Bragg peak, though so small a cell can be partly ordered or demixed. Learned potentials quenched them from the melt (NEP89, under 1 GPa, at about 100 and 600 K/ps; PET-MAD-S 1.6 at about 300 K/ps), with springs to keep hot anions from pairing. The learned PET-MAD-S 1.6 annealed each briefly and kept whichever of 410 or more local disturbances, swaps of unlike atoms among them, lowered it, and r²SCAN relaxed it to about zero stress. Such a glass can still settle further, and a deposited film can be more porous, less pure or crystalline.", "atoms_in_a_cell": {"N": 36, "O": 20, "Ta": 56}, "in_r²SCAN_without_spin": {"density_g_cm3": 13.16, "one_cell's_rough_bulk_modulus_GPa": 230, "states_at_the_Fermi_level_per_eV_and_atom": 0.28, "mean_Bader_charges_e": {"N": -1.71, "O": -1.29, "Ta": 1.56}}}, "over_the_hops": {"on_Ta_sites": {"substitution_energy_eV": {"count": 4, "mean": {"r²SCAN": 1.5, "PBEsol": 1.53, "RPBE": 1.4}, "r²SCAN's_range": [0.8, 2.65], "r²SCAN's_standard_error": 0.4, "methods'_agreement_beyond_0.05_eV": {"on_each_member's_sign": {"agree": 4, "disagree": 0}, "on_each_pair's_order": {"agree": 6, "disagree": 0}}}, "binding_to_the_vacancy_eV": {"count": 2, "mean": {"r²SCAN": -0.26, "PBEsol": -0.2, "RPBE": -0.15}, "r²SCAN's_range": [-1.03, 0.51], "r²SCAN's_standard_error": 0.77, "methods'_agreement_beyond_0.05_eV": {"on_each_member's_sign": {"agree": 2, "disagree": 0}, "on_each_pair's_order": {"agree": 1, "disagree": 0}}}, "barrier_eV": {"count": 3, "mean": {"r²SCAN": 2.85, "PBEsol": 2.54, "RPBE": 2.85}, "r²SCAN's_range": [2.27, 3.72], "r²SCAN's_standard_error": 0.44, "methods'_agreement_beyond_0.05_eV": {"on_each_member's_sign": {"agree": 3, "disagree": 0}, "on_each_pair's_order": {"agree": 2, "disagree": 1}}}, "activation_over_the_host's_own_atom_eV": {"count": 1, "mean": {"r²SCAN": 0.04, "PBEsol": 0.13, "RPBE": 0.02}, "methods'_agreement_beyond_0.05_eV": {"on_each_member's_sign": {"agree": 0, "disagree": 0, "too_close_to_tell": 1}}}}}, "hops": [{"hop": 1, "cell": 1, "between_sites_of": "Ta", "no_binding": "The guest's places with and without the vacancy are 1.3 Å apart, so the difference between two sites might count as binding.", "doubts": ["Some of these results are doubtful; see the notes after them."], "barrier_eV": {"r²SCAN": 2.57, "PBEsol": 2.07, "RPBE": 2.76}, "end_over_start_eV": {"r²SCAN": 2.62, "PBEsol": 2.29, "RPBE": 2.73}, "substitution_energy_eV": {"r²SCAN": 2.65, "PBEsol": 2.52, "RPBE": 2.42}, "barrier_of_the_host's_own_atom_eV": {"r²SCAN": 2.1, "PBEsol": 2.14, "RPBE": 1.8}, "vacancy's_formation_energy_with_no_guest_eV": {"r²SCAN": 0.29, "PBEsol": 0.33, "RPBE": -0.15}, "log10_of_the_hop's_rate_per_s": {"100 °C": {"r²SCAN": -21.8, "PBEsol": -15.1, "RPBE": -24.4, "spread": 9.3}, "400 °C": {"r²SCAN": -6.1, "PBEsol": -2.4, "RPBE": -7.5, "spread": 5.1}}, "in_r²SCAN": {"with_no_vacancy": {"distance_from_the_site_Å": 0.5, "neighbours": {"N": {"count": 2, "shortest_Å": 1.95, "mean_Å": 2.07}, "Ta": {"count": 9, "shortest_Å": 2.68, "mean_Å": 3.04}}, "charge_e": -0.2, "volume_Å³": 17.5, "moment_μB": 0.0}, "at_the_start": {"neighbours": {"N": {"count": 2, "shortest_Å": 1.99, "mean_Å": 2.01}, "Ta": {"count": 8, "shortest_Å": 2.43, "mean_Å": 3.1}}, "charge_e": -0.17, "volume_Å³": 18.8, "moment_μB": 0.0, "atoms_near": "N -1.11 1.65 0.11; N 1.62 -1.22 -0.20; Ta 1.23 0.43 -2.05; Ta -1.68 -1.06 -1.48; N -1.26 -2.13 0.71; N 0.60 -0.94 2.59; Ta 0.39 -2.86 -0.45; O 1.24 2.34 -1.61; Ta -0.80 2.69 -1.65; N -3.25 0.14 -0.58; O 1.71 2.61 1.17; Ta -2.93 -1.07 1.21; Ta 2.48 -1.76 1.59; Ta -0.44 3.09 1.43; O 3.12 0.41 1.44; Ta 1.75 0.95 2.83; N -0.24 1.69 3.08; N -0.15 1.13 -3.38"}, "at_the_top": {"neighbours": {"N": {"count": 1, "shortest_Å": 2.4, "mean_Å": 2.4}, "O": {"count": 4, "shortest_Å": 2.01, "mean_Å": 2.1}, "Ta": {"count": 5, "shortest_Å": 2.67, "mean_Å": 2.96}}, "charge_e": 0.6, "volume_Å³": 16.9, "moment_μB": 0.0, "atoms_near": "O 1.15 -0.79 1.44; O -0.36 1.36 1.50; O -1.17 0.82 -1.50; O 0.99 -0.98 -1.80; N -0.44 -2.35 -0.24; Ta -1.16 -1.22 -2.07; Ta -0.08 2.67 -0.24; Ta -0.31 -0.33 2.95; O 1.60 2.36 -1.24; Ta -2.56 1.32 1.16; O 3.16 0.80 0.50; Ta 0.37 -2.95 1.56; N -3.36 -0.03 0.01; Ta 3.19 -1.01 1.26; N 2.43 -2.63 0.00"}, "moving_most_across_the_top": "the guest", "at_the_end": {"neighbours": {"N": {"count": 1, "shortest_Å": 2.56, "mean_Å": 2.56}, "O": {"count": 4, "shortest_Å": 2.01, "mean_Å": 2.04}, "Ta": {"count": 6, "shortest_Å": 2.61, "mean_Å": 3.14}}, "charge_e": 0.71, "volume_Å³": 16.4, "moment_μB": 0.0}, "jump_Å": 2.67, "neighbours_left_behind": 5, "other_atoms_that_moved_over_1_Å": [], "band": [[0.0, 0.0], [0.2, 0.26], [1.7, 1.71], [2.3, 0.64], [2.5, 0.53], [2.5, 0.77], [2.4, 0.04], [2.3, -0.17], [2.0, 1.53], [2.4, 2.37], [2.7, 2.36]], "band's_warnings": ["neb_end_point"], "other_bands'_tops_eV": ["2.37 (to no well)"], "moved_with_spin": false, "rise_in_the_cell's_pressure_from_start_to_top_GPa": -1.77, "estimated_change_at_a_relaxed_volume_eV": {"barrier": -0.06}}, "notes_on_the_results": {"doubts": ["The end lies under 0.05 eV below the top, on the band or in the single points, so the guest may fall straight back.", "At the end, a host atom lies over 1 Å from its place in the hop of the host's own atom."]}}, {"hop": 2, "cell": 1, "between_sites_of": "Ta", "barrier_eV": {"r²SCAN": 2.27, "PBEsol": 2.38, "RPBE": 2.31}, "end_over_start_eV": {"r²SCAN": 0.48, "PBEsol": 0.74, "RPBE": 0.74}, "substitution_energy_eV": {"r²SCAN": 0.8, "PBEsol": 0.87, "RPBE": 0.77}, "binding_to_the_vacancy_eV": {"r²SCAN": 0.51, "PBEsol": 0.44, "RPBE": 0.53}, "activation_over_the_host's_own_atom_eV": {"r²SCAN": 0.04, "PBEsol": 0.13, "RPBE": 0.02}, "barrier_of_the_host's_own_atom_eV": {"r²SCAN": 1.73, "PBEsol": 1.81, "RPBE": 1.76}, "vacancy's_formation_energy_with_no_guest_eV": {"r²SCAN": 1.15, "PBEsol": 1.38, "RPBE": 0.66}, "log10_of_the_hop's_rate_per_s": {"100 °C": {"r²SCAN": -17.8, "PBEsol": -19.3, "RPBE": -18.3, "spread": 1.5}, "400 °C": {"r²SCAN": -3.9, "PBEsol": -4.7, "RPBE": -4.1, "spread": 0.8}}, "in_r²SCAN": {"with_no_vacancy": {"distance_from_the_site_Å": 0.2, "neighbours": {"N": {"count": 2, "shortest_Å": 2.12, "mean_Å": 2.13}, "Ta": {"count": 10, "shortest_Å": 2.73, "mean_Å": 2.97}}, "charge_e": -0.7, "volume_Å³": 19.3, "moment_μB": 0.0}, "at_the_start": {"neighbours": {"N": {"count": 2, "shortest_Å": 2.13, "mean_Å": 2.17}, "Ta": {"count": 10, "shortest_Å": 2.79, "mean_Å": 2.97}}, "charge_e": -0.96, "volume_Å³": 20.2, "moment_μB": 0.0, "atoms_near": "N 1.18 1.77 0.10; N -1.90 0.86 0.72; Ta 1.84 0.93 1.88; Ta -0.72 -2.71 -0.04; Ta 2.63 0.62 -0.95; Ta -0.79 0.03 -2.79; Ta 2.12 -1.70 1.09; Ta -2.78 -0.94 0.08; Ta -1.35 0.09 2.61; Ta 0.24 2.51 -1.64; N -0.43 -1.93 -2.32; N -1.73 -1.93 1.69; Ta 1.54 -1.79 -2.02; N -2.74 -0.27 -1.87; O 1.40 -3.02 -0.39; Ta -2.67 1.75 -1.18"}, "at_the_top": {"neighbours": {"N": {"count": 2, "shortest_Å": 2.1, "mean_Å": 2.19}, "Ta": {"count": 7, "shortest_Å": 2.35, "mean_Å": 3.12}}, "charge_e": -0.61, "volume_Å³": 23.4, "moment_μB": 0.0, "atoms_near": "N 0.99 1.07 -1.50; N -2.20 0.10 -0.59; Ta 2.01 -0.45 1.12; Ta -2.09 -0.97 1.36; Ta 0.36 0.25 3.17; Ta 2.38 -0.32 -2.13; N -1.85 -2.75 0.23; Ta 0.98 2.69 1.81; N 1.81 -2.43 1.61; N 0.29 3.49 0.09; N 3.37 0.90 -0.34; N -0.72 -1.89 2.88; Ta -0.06 1.80 -3.03; Ta -0.13 -3.30 1.25; N 2.34 1.14 2.46"}, "moving_most_across_the_top": "the guest", "at_the_end": {"neighbours": {"N": {"count": 2, "shortest_Å": 2.13, "mean_Å": 2.26}, "Ta": {"count": 6, "shortest_Å": 2.51, "mean_Å": 2.79}}, "charge_e": -0.79, "volume_Å³": 20.7, "moment_μB": 0.0}, "jump_Å": 2.51, "neighbours_left_behind": 8, "other_atoms_that_moved_over_1_Å": [], "band": [[0.0, 0.0], [0.1, 0.16], [0.2, 0.59], [0.5, 1.26], [1.0, 1.84], [1.6, 2.26], [2.0, 1.71], [2.3, 1.06], [2.5, 0.7], [2.5, 0.56], [2.5, 0.49]], "other_bands'_tops_eV": ["2.31"], "moved_with_spin": false, "rise_in_the_cell's_pressure_from_start_to_top_GPa": 0.89, "estimated_change_at_a_relaxed_volume_eV": {"barrier": 0.01}}}, {"hop": 3, "cell": 2, "between_sites_of": "Ta", "no_barrier": "From both sites the guest relaxed to within 1 Å of one place, so it makes no hop between them.", "substitution_energy_eV": {"r²SCAN": 1.16, "PBEsol": 1.17, "RPBE": 1.03}, "binding_to_the_vacancy_eV": {"r²SCAN": -1.03, "PBEsol": -0.84, "RPBE": -0.84}, "barrier_of_the_host's_own_atom_eV": {"r²SCAN": 0.73, "PBEsol": 0.62, "RPBE": 0.75}, "vacancy's_formation_energy_with_no_guest_eV": {"r²SCAN": 0.76, "PBEsol": 0.92, "RPBE": 0.44}, "in_r²SCAN": {"with_no_vacancy": {"distance_from_the_site_Å": 0.3, "neighbours": {"N": {"count": 3, "shortest_Å": 2.03, "mean_Å": 2.14}, "O": {"count": 1, "shortest_Å": 2.28, "mean_Å": 2.28}, "Ta": {"count": 8, "shortest_Å": 2.6, "mean_Å": 2.96}}, "charge_e": -0.18, "volume_Å³": 17.8, "moment_μB": 0.0}, "at_the_start": {"neighbours": {"N": {"count": 3, "shortest_Å": 1.99, "mean_Å": 2.1}, "Ta": {"count": 7, "shortest_Å": 2.66, "mean_Å": 2.98}}, "charge_e": -0.08, "volume_Å³": 19.3, "moment_μB": 0.0, "atoms_near": "N -1.84 -0.76 -0.01; N 1.98 -0.16 0.46; N 0.05 0.59 2.20; O 0.38 -2.59 0.26; Ta -1.97 0.22 -1.77; O 1.71 1.33 -1.81; Ta 2.24 1.84 0.28; Ta -0.83 -2.41 -1.42; Ta 0.88 -0.33 -2.92; Ta 2.30 -2.04 -0.40; Ta 0.02 2.49 -1.85; Ta 1.76 -0.57 2.51"}}}, {"hop": 4, "cell": 3, "between_sites_of": "Ta", "no_binding": "The guest's places with and without the vacancy are 1.8 Å apart, so the difference between two sites might count as binding.", "doubts": ["Some of these results are doubtful; see the notes after them."], "barrier_eV": {"r²SCAN": 3.72, "PBEsol": 3.16, "RPBE": 3.5}, "end_over_start_eV": {"r²SCAN": 3.53, "PBEsol": 2.75, "RPBE": 3.38}, "substitution_energy_eV": {"PBEsol": 1.58, "RPBE": 1.38}, "barrier_of_the_host's_own_atom_eV": {"r²SCAN": 1.41, "PBEsol": 1.34, "RPBE": 1.49}, "vacancy's_formation_energy_with_no_guest_eV": {"r²SCAN": -0.07, "PBEsol": 0.82, "RPBE": -0.15}, "log10_of_the_hop's_rate_per_s": {"100 °C": {"r²SCAN": -37.3, "PBEsol": -29.8, "RPBE": -34.3, "spread": 7.5}, "400 °C": {"r²SCAN": -14.7, "PBEsol": -10.5, "RPBE": -13.0, "spread": 4.2}}, "in_r²SCAN": {"with_no_vacancy": {"distance_from_the_site_Å": 0.5, "neighbours": {"N": {"count": 3, "shortest_Å": 2.05, "mean_Å": 2.13}, "Ta": {"count": 8, "shortest_Å": 2.65, "mean_Å": 2.8}}, "charge_e": -0.56, "volume_Å³": 17.5, "moment_μB": 0.0}, "at_the_start": {"neighbours": {"N": {"count": 2, "shortest_Å": 2.09, "mean_Å": 2.26}, "Ta": {"count": 8, "shortest_Å": 2.72, "mean_Å": 2.96}}, "charge_e": -0.99, "volume_Å³": 22.6, "moment_μB": 0.0, "atoms_near": "N 1.56 1.38 0.08; N -0.26 -0.77 -2.28; Ta 0.37 -1.03 2.49; Ta -0.68 -2.37 -1.15; Ta -2.30 0.22 -1.52; Ta -1.79 1.08 1.85; Ta 1.09 1.83 1.96; O -1.76 -0.95 2.33; Ta 1.12 2.43 -1.60; Ta -2.65 -1.70 0.56; N -3.31 0.32 0.39; Ta 2.86 -1.86 0.53; N -0.23 0.89 3.35; N -0.29 3.47 -0.48; O 1.35 -2.71 1.86; N -0.63 2.12 -2.82; O -1.19 -3.34 0.61"}, "at_the_top": {"neighbours": {"N": {"count": 3, "shortest_Å": 2.16, "mean_Å": 2.37}, "Ta": {"count": 9, "shortest_Å": 2.51, "mean_Å": 3.06}}, "charge_e": -0.62, "volume_Å³": 20.3, "moment_μB": 0.0, "atoms_near": "N 0.05 2.04 0.71; N 2.34 0.47 -0.12; Ta 1.88 -0.78 1.47; N -1.92 0.10 -1.69; Ta -2.11 -1.49 -0.33; O -1.32 -1.75 1.58; N 0.82 0.25 -2.77; Ta -0.50 -1.36 -2.55; Ta 2.28 -0.85 -1.72; Ta 0.86 -2.98 -0.19; Ta -0.81 -0.47 3.07; Ta 2.27 2.15 0.95; Ta -0.21 3.20 -0.94; N -1.05 -3.05 -1.41; Ta -0.90 1.43 -3.10; O 1.73 2.96 -1.00"}, "moving_most_across_the_top": "O, 3.9 Å from the guest", "at_the_end": {"neighbours": {"N": {"count": 2, "shortest_Å": 2.1, "mean_Å": 2.2}, "O": {"count": 1, "shortest_Å": 1.99, "mean_Å": 1.99}, "Ta": {"count": 8, "shortest_Å": 2.46, "mean_Å": 3.01}}, "charge_e": -0.15, "volume_Å³": 17.4, "moment_μB": 0.0, "cell's_moment_μB": 0.3}, "jump_Å": 1.98, "neighbours_left_behind": 5, "other_atoms_that_moved_over_1_Å": ["O 2.5", "O 2.5"], "band": [[0.0, 0.0], [0.0, 0.17], [0.1, 0.79], [1.0, 1.35], [1.6, 2.09], [1.7, 2.86], [1.7, 3.05], [1.8, 3.56], [1.9, 3.52], [2.1, 3.54], [2.0, 3.38]], "other_bands'_tops_eV": ["3.89 (unfinished)"], "moved_with_spin": false, "rise_in_the_cell's_pressure_from_start_to_top_GPa": -0.27, "estimated_change_at_a_relaxed_volume_eV": {"barrier": 0.0}}, "notes_on_the_results": {"doubts": ["The motion across the top is chiefly that of other atoms, so the barrier of the hopping atom's own step may differ.", "At the start, a host atom lies over 1 Å from its place in the hop of the host's own atom."]}}], "run_times": ["r²SCAN relaxations and elastic bands in our DFT code, for a hop into a vacancy, 4 runs (111 atoms): 40 to 63 s each on one H200.", "searches for lower electronic states, and single points in r²SCAN, PBEsol and RPBE, in our DFT code, 11 runs (111 to 112 atoms): 1,686 to 7,105 s each on 16 vCPUs (AMD EPYC, Intel Xeon).", "a search for paths on the learned potential PET-MAD-S 1.6, 4 runs (111 atoms): 89 to 895 s each on 4 vCPUs (AMD EPYC).", "r²SCAN relaxations and elastic bands in our DFT code, for a hop into a vacancy, 4 runs (111 atoms): 476 to 9,500 s each on 16 vCPUs (AMD EPYC, Intel Xeon).", "searches for lower electronic states, and single points in r²SCAN, PBEsol and RPBE, in our DFT code, 4 runs (111 atoms): 50 to 182 s each on one H200.", "r²SCAN relaxations in our DFT code, of a guest on the host's site, 4 runs (112 atoms): 327 to 496 s each on 8 vCPUs (AMD EPYC, Intel Xeon).", "r²SCAN relaxation of an element's crystal in our DFT code, 2 runs (1 atoms): 9 to 21 s each on 8 vCPUs (AMD EPYC).", "PBEsol relaxation of an element's crystal in our DFT code, 2 runs (1 atoms): 7 to 16 s each on 8 vCPUs (AMD EPYC).", "RPBE relaxation of an element's crystal in our DFT code, 2 runs (1 atoms): 7 to 20 s each on 8 vCPUs (AMD EPYC)."]}